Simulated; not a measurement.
{"formula": "La2IrPd3Ge4", "space_group": "P-4m2", "property": "optical response and colour of a metal", "method": {"name": "r²SCAN", "program": "dft", "known_error": "In our tests on 21 metals, its reflectance near 633 nm missed the measured one by 4 percentage points in the median, but by 19 to 28 in copper, TiN and AuAl₂, and in an earlier test by 38 in VN."}, "notes": ["The spectrum is that of independent particles, without local fields or spin–orbit coupling. The free electrons' damping isn't calculated, but taken as 0.1 eV. The transitions between bands are smeared by 0.1 eV, and their lifetimes, which would smooth peaks and dips, are left out.", "A reflectance is a flat surface's at normal incidence, and the colour is that of its mirror reflection in daylight. They and ε are means over polarisations. The film is free-standing and has that mean ε, and the sunlight is AM1.5G. The sphere is far smaller than the wavelength, and a value for a range is a mean over photon energy.", "r²SCAN misplaces the f levels of La, so the transitions from or to them are unreliable.", "The lowest plasmon is taken as the first energy at which ε₁ rises through zero with an ε₂ under 2, or under 5 if that zero is sharp. The strongest peak of energy loss can lie far higher. Over 8 eV ε₁ often grazes zero, so the plasmon can be many eV wide, and another zero could have counted. Its energy hasn't been tested against measurement."], "caution": "The crystal's structure or ground state is in some doubt; see the notes after the results.", "structure": {"cell": {"a": 4.336, "c": 10.239}, "sites": [["La", "2g", 0, 0.5, 0.2541], ["Ir", "1a", 0, 0, 0], ["Pd", "1b", 0.5, 0.5, 0], ["Pd", "2g", 0, 0.5, 0.6287], ["Ge", "1c", 0.5, 0.5, 0.5], ["Ge", "1d", 0, 0, 0.5], ["Ge", "2g", 0, 0.5, 0.8743]], "relaxed_in": "r²SCAN", "starting_structure": "a calculated one from the Alexandria database"}, "values": {"unscreened_plasma_energy_of_free_electrons_eV": 3.98, "least_unscreened_plasma_energy_over_polarisations_eV": 1.62, "polarisation_of_plasmon_and_onset": "across c", "lowest_plasmon_eV": 13.32, "interband_onset_eV": null, "reflectance_percent": {"450 nm": 44, "550 nm": 46, "633 nm": 55, "650 nm": 55}, "permittivity_at_633_nm": {"ε1": -4.2, "ε2": 15}, "interband_ε2": {"0.5 eV": 65, "0.75 eV": 50, "1 eV": 28, "1.25 eV": 22, "1.5 eV": 18, "2 eV": 14, "3 eV": 7.6, "5 eV": 8.0}, "plasmonic_quality_−ε1/ε2_at_633_nm": 0.29, "colour_CIELAB": {"L*": 75, "a*": 3, "b*": 5, "C*": 6}, "sunlight_absorbed_by_an_opaque_piece_percent": 42, "daylight_through_a_10_nm_film_percent": 35, "width_of_hyperbolic_range_eV": 0.0, "absorption_of_a_small_sphere_in_water_um2_per_um3": {"400 to 700 nm": 23, "700 to 1350 nm": 6.6}, "mean_interband_ε2_from_800_to_2500_nm": 34}, "ground_state": {"method": "r²SCAN", "program": "dft", "energy_above_hull_meV_per_atom": 28, "magnetic_order": "none"}, "notes_on_the_results": {"notes": ["The free electrons' plasma energy is 3.98 eV (4.7 across c and 1.6 along c). The plasmon is given for light polarised across c, where the crystal conducts best. That polarisation's ε₁ first rises through zero at 3.06 eV, but with an ε₂ of 6.7 that is too damped to count as a plasmon. The lowest zero that is sharp, or has little loss, is the plasmon at 13.32 eV.", "Up to 8 eV, the mean ε₂ of the transitions between bands has a local peak of 9.8 at 3.8 eV. For light polarised across c, the ε₂ of the transitions between bands is already over 1 at 0.3 eV, the lowest energy that is looked at, so no onset is given. A clear window, in which it stays under 1 just above the plasmon, is looked for only where the plasmon lies under 5 eV.", "At 633 nm, depending on the polarisation, it reflects 57% across c and 51% along c, a contrast of 5 points by the unrounded values.", "Between 0.5 and 5 eV, a small sphere of it in water absorbs with its most prominent peak at 2.93 eV, where its cross-section for each volume is 34 μm² per μm³ and ε is −1.5 + 7.0i for the polarisation that absorbs most. By 5 eV that cross-section has risen further, to 53. The sphere's plasmon needs ε₁ near −3.5 and a small ε₂.", "From 2.15 eV to 3.06 eV, ε₁ is negative for one polarisation and positive for another, and that is the widest of several such stretches. But to count as hyperbolic it has to be larger in size than ε₂ in both, and no such range is 0.05 eV wide. Within that stretch it comes nearest at 2.70 eV, where ε is −3.6 + 9.3i across c and 3.5 + 9.0i along c.", "The remaining notes are on the crystal's structure and ground state.", "Another structure of this formula, one from the Materials Project in space group P4mm, lies 24 meV per atom below the crystal."]}, "run_times": {"this_property": ["r²SCAN single point with independent-particle optics (10 atoms, 294 k-points, 147-point k-mesh for the optics, 177 bands, k·p interpolation between the k-points): 2.6 min on 4 vCPUs (Intel Xeon)."]}}